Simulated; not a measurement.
{"title": "Selective deposition: MoO₂Cl₂ [dichlorodioxomolybdenum] on a layer of the inhibitor HCOOH [formic acid] on bare Mo(110)", "layer": {"each_molecule_binds_by": "HCOOH → CHO₂* + ½ H₂", "molecules_in_the_full_cell": 11, "molecules_per_nm2": 7.2, "note": "The layer is taken as given here, whether or not it would form and last at a process's temperature."}, "notation": "A star marks what is bound to the surface, and an inhibitor's group is written as its formula in square brackets.", "series": [{"series": "Selective deposition: MoO₂Cl₂ [dichlorodioxomolybdenum] on a layer of HCOOH [formic acid] on each surface", "what_changes": "the surface"}, {"series": "Selective deposition: each precursor on a layer of HCOOH [formic acid] on bare Mo(110)", "what_changes": "the precursor"}, {"series": "Selective deposition: MoO₂Cl₂ [dichlorodioxomolybdenum] on a layer of each inhibitor on bare Mo(110)", "what_changes": "the inhibitor"}], "method": {"slab": "The slab was cut from the bulk crystal, with 4 atomic layers. The lowest 2 are held at the bulk's places. Its pattern was then repeated in a wider cell. Learned potentials proposed the layer's packing. For this record DFT relaxed all but the 44 held atoms of the slab's 132 (Mo₈₈C₁₁H₁₁O₂₂), in a periodic cell of 12.96 by 13.34 Å at 117° (1.54 nm²) that is 27.5 Å high. Those atoms and that height are the full layer's.", "dft": "Plane-wave PAW DFT, with a cutoff of 540 eV (around which the plane waves fade out), a 2×2 mesh of k-points shifted from Γ by 0.5 and 0.5 of a step, Gaussian smearing of 0.2 eV and a dipole correction. Each gas is one molecule in a box, at the same cutoff. Structures were converged on r²SCAN+rVV10's own forces, to 0.05 eV/Å, or at worst 0.1, unless a doubt says otherwise, by our optimiser, in which a learned potential only chooses the next point. Each energy is then a single point with a search for lower electronic states, magnetic ones included. The values in optB88-vdW and rev-vdW-DF2 are such single points on r²SCAN+rVV10's structures, and not those methods' own minima or saddles.", "search": "The structures were proposed by the potential PET-MAD (PET-MAD-S 1.6, learned from r²SCAN without spin), with D3(BJ) added. For binding, the whole precursor was dropped on the layer from up to 32 starts, and the lowest were briefly annealed with the layer. A reaction's own start counts as bound too, unless the potential's way in to it has a hump that would hinder it. A lower start behind such a hump is noted, or listed as a reaction if it binds by over 1.8 eV. Each search's energies count from the lowest, in DFT, of a few forms of the layer alone, among them any lower one that it had itself made. These reactions were searched, unless a note says otherwise: the sort that is fastest on the clean face and up to two others, at the roomiest places that the layer leaves, and the likeliest of a few sorts of attack on the inhibitor. For each, the precursor was lowered into the layer from up to 32 starts, held with its bonds half made, and annealed. The lowest structures were climbed to saddles, or scanned along those bonds. Where the top was low, the precursor was also drawn back out by stages, to look for a higher point on its way in. DFT then converged the best path's top and its products, but didn't follow the path between them. A saddle has a negative curvature in DFT along the reacting bonds, and may have soft unstable motions besides. Where none was reached, the top is a structure that springs held, without the springs' energy, which can lie above or below the true saddle. Where the way in has a top too, the values are for the one whose free energy at 500 K is estimated to be higher, and each rate takes whichever is higher by its own method and temperature. A second learned potential also annealed some of the best structures, and its structure is used where DFT found that clearly lower. A lower pose or path, or another reaction altogether, may exist.", "warnings": "The optimiser's points go through the program's interface for dynamics, which can warn of a trajectory's energy whenever the search jumps to an unrelated structure. A real change of electronic state at a given structure shows against its single point, and is then listed as a doubt.", "states": "All of these are r²SCAN+rVV10's, unless a key names another method. An atom's number is its place in the cell, and a bonded neighbour is any atom within about 1.3 times the sum of the covalent radii, which at a saddle can be a mere contact. Energies count from the surface before the step, with any arriving gas far away. Atoms' moments are Hirshfeld's. The dipole is the whole cell's, and is positive where its positive end is on top. The room above a site is the mean distance to the inhibitors' nearest heavy atom from points 1.5, 3 and 4.5 Å above it, each counted up to 6 Å. Positions are those of the precursor and the atoms that hold it, with the vacuum along +z.", "rates": "Rates are by transition-state theory, from each named method's energies on r²SCAN+rVV10's structures, with a value for each temperature. The spread is the range of the methods' logarithms. rev-vdW-DF2 and optB88-vdW are close kin, so their agreement shows little. Gases are ideal, with their translation, rigid rotation, symmetry number and spin. Vibrations from the clean face are r²SCAN+rVV10's harmonic ones for the same sort of state without the inhibitor, so they leave out any entropy that crowding takes. Estimated vibrations come from a rule of ours, which turns a gas's rigid motions into soft vibrations and is fitted to calculated ones, so their prefactors are only typical ones. On 919 calculated states, most of them outside that fit, it misses the free energy's thermal part by 12% on average (about 13-fold in a rate at 280 °C), and by far more with bulky ligands, so it's shifted to match a like calculated state where there is one. Every site is taken to cover 0.2 nm², to match the calculated one, to ignore its neighbours and to trap each molecule that strikes it while it's empty. Desorption follows from that by detailed balance. “At once” marks a constant over kT/h, about 10¹³ s⁻¹, where this theory fails and no spread is given. A reaction's rate is how fast an unreacted site is converted for good, if that were its only reaction. A product can fall back until its by-product leaves, or until a further step uses it up, which is assumed to take a second. Only the time that a site spends unreacted is counted, so a rate can exceed that step's. The rate includes the wait for a molecule, so it can't exceed the collisions, and methods that all reach that limit may still differ on the barrier. Tunnelling, other conformers and a weakly bound molecule's free gliding are left out, so the spread isn't the whole error. These are single steps on an ideal face, and not rates of growth."}, "known_errors": ["This method's transition states missed our check against measurements: r²SCAN+rVV10 put 18 of 19, mostly of small molecules on silicon and metals, lower against the gas than experiments do, and was off by 0.38 eV on average (76% of their mean size, or 3.7 decades in a rate at 250 °C), and rev-vdW-DF2 by 0.30 eV (59%). A second check judged r²SCAN+rVV10's mean errors by pass marks that we fixed beforehand. Its measurements are mostly of small molecules, and its desorptions mostly of weakly bound ones, near 200 K. The 55 free-energy barriers to desorption from metals were 22% off, mostly too high, which passes, but is no better than guessing one value for all (rev-vdW-DF2 was 30% off, mostly too low, and misses). Without Au and Ag r²SCAN+rVV10's error is 32%, which would miss. The 31 on bare oxides and graphite were 18% off, which passes (rev-vdW-DF2 was 29% off, and misses). The 20 prefactors of desorption were 1.5 decades off, mostly too high, which only just passes, but is no better than guessing one value for all. The 16 free-energy barriers to a first reaction on metals were 26% off, mostly too low, which misses (rev-vdW-DF2 was 26% off, mostly too low, and misses). The 14 free-energy barriers to a layer's decomposition on metals were 51% off, mostly too high, which misses, and is no better than guessing one value for all (rev-vdW-DF2 was 50% off, and misses). The worst was four times too high, in a perfect layer that left its fragments no free site, and 3 more layers gave no value. The 10 chances that a precursor reacts at a collision were 4.2 decades off, too high in 8, which misses, and is no better than guessing one value for all (rev-vdW-DF2 was 4.0 decades off, too high in 8, and misses). About half of those references are our estimates from the dose that saturates a face, whereas the calculation is for its best site. The 12 chances that H₂ or CH₄ reacts at a collision with a metal were 1.6 decades off, too high in 12, which passes (rev-vdW-DF2 was 1.0 decades off, too high in 10, and passes). The 43 full layers' densities were 27% off, which misses. On metals the outcome was right for 42 of 43 molecules that react on heating, and 18 of 27 that leave whole, which misses. Another 5 of its slowest cases hadn't ended. No rate was checked for a precursor of Mo, Ru or Hf, on a native oxide, or for any precursor on a layer.", "The layer is one packing in a small periodic cell, on an ideal slab, and a missing molecule repeats in every cell. A real layer has a range of gaps, and boundaries and dirt, and can spread aside to make room. A co-reactant can also change it, as by hydrolysing a silane's remaining ligands. So these numbers don't say whether a real film grows. No barrier in a layer has been checked against a measurement.", "Forty cases on layers were searched again, from another seed and with twice the effort. In r²SCAN+rVV10, 76 bound states moved by 0.06 eV on average (5% of the binding), and three were lower by 0.2 to 0.9 eV. 126 reactions' tops moved by 0.15 eV (13% of their mean distance from the gas's level): 12 were lower by 0.2 to 1.3 eV, and 14 higher by 0.2 to 1.0. So the fastest rate at 250 °C moved over a hundredfold on 17 of 75 faces. Both searches share their potentials and their rules for sites, and can miss the same path.", "Outside the rates, energies are electronic ones, extrapolated to no smearing, with no zero-point, thermal or entropy terms and no spin–orbit coupling. They hold for this slab and coverage, and the slab's size wasn't varied for this case.", "These are calculated steps on ideal slabs, and no forecast of whether or where a film grows, even where the methods agree. A rule that we built on such steps called 22 of 50 published cases of selective deposition rightly (44%), where always saying “no selectivity” gets 25."], "on_the_full_layer": {"the_layer_alone": {"room_above_the_roomiest_site_Å": 1.3, "work_function_eV": 3.22, "dipole_e_Å": 1.36}, "binding": {"doubts": ["Some of these results are doubtful; see the notes after them."], "value": {"quantity": "adsorption energy of the whole precursor, which is negative where it binds", "eV": {"r²SCAN+rVV10": -0.75, "optB88-vdW": -0.79, "rev-vdW-DF2": -0.64}, "agreement": "The slab's 3 methods with dispersion agree on the sign, and span 0.15 eV, or 20% of r²SCAN+rVV10's value."}, "held_by": "the charge that it has traded with the surface, with no bond or hydrogen bond, going by distances", "shortest_distances_Å": {"its Mo to an inhibitor's H": 3.06}, "height_of_its_Mo_above_the_undisturbed_layer's_highest_heavy_atom_Å": 3.0, "bader_charge_of_the_bound_molecule_e": -0.42, "notes_on_the_results": {"doubts": ["The bound precursor is partly or wholly an ion, with no bond to the face or the layer. Such ions repel, so this binding holds only for about one to a cell, and doesn't show that they would fill the sites. No hybrid checked that transfer of charge, which semilocal functionals tend to overstate."]}}, "reactions": [{"sort": "scission of its Mo–Cl bond", "equation": "MoO₂Cl₂ → MoO₂Cl* + Cl*", "outcome": "DFT converged a saddle. The top of the way in is no saddle, but a structure with the precursor's bonds to the surface held as at the start of the learned potential's path, which was the highest point on its way in.", "doubts": ["Some of these results are doubtful; see the notes after them."], "values": [{"quantity": "energy of the saddle, from the layer and the gas apart", "eV": {"r²SCAN+rVV10": 0.8, "optB88-vdW": 0.75, "rev-vdW-DF2": 0.91}, "agreement": "The slab's 3 methods with dispersion agree on the sign, and span 0.16 eV, or 20% of r²SCAN+rVV10's value."}, {"quantity": "barrier, from the bound precursor to the saddle", "eV": {"r²SCAN+rVV10": 1.55, "optB88-vdW": 1.55, "rev-vdW-DF2": 1.55}, "agreement": "The slab's 3 methods with dispersion span 0.00 eV, or 0% of r²SCAN+rVV10's value."}, {"quantity": "reaction energy with all the products on the surface, from the layer and the gas apart", "eV": {"r²SCAN+rVV10": 0.04, "optB88-vdW": 0.0, "rev-vdW-DF2": 0.13}, "agreement": "The slab's 3 methods with dispersion span 0.13 eV, about a value near zero."}], "states": [{"state": "the top of the way in", "energy_eV": 0.67, "height_of_its_Mo_above_the_undisturbed_layer's_highest_heavy_atom_Å": 1.6}, {"state": "the reaction's top", "energy_eV": 0.8, "lengths_Å": {"Mo133–Cl136": 3.23, "Cl136–Mo77": 2.49}, "height_of_its_Mo_above_the_undisturbed_layer's_highest_heavy_atom_Å": 2.2, "bonded_neighbours_Å": {"Mo77": "O97 2.15, Cl136 2.49, 10 Mo at 2.73 to 3.21", "Mo133": "O135 1.68, O134 1.69, O111 1.93, Cl137 2.28", "Cl136": "Mo76 2.49, Mo77 2.49"}, "bader_charges_e": {"Mo77": 0.44, "Mo133": 2.51, "Cl136": -0.62}, "work_function_eV": 4.15, "dipole_e_Å": 0.58}, {"state": "the products on the surface", "energy_eV": 0.04, "lengths_Å": {"Mo133–Cl136": 4.32, "Cl136–Mo77": 5.86}, "height_of_its_Mo_above_the_undisturbed_layer's_highest_heavy_atom_Å": 3.2, "bonded_neighbours_Å": {"Mo77": "O97 2.08, 10 Mo at 2.69 to 3.17", "Mo133": "O135 1.69, O134 1.70, O93 1.97, Cl137 2.30", "Cl136": "Mo79 2.34"}, "bader_charges_e": {"Mo77": 0.36, "Mo133": 2.42, "Cl136": -0.55}, "moments_muB": {"cell": 0.57, "Mo77": 0.0, "Mo133": 0.42, "Cl136": 0.0}, "work_function_eV": 4.56, "dipole_e_Å": 0.23}], "notes_on_the_results": {"doubts": ["Its product is a lower form that another search met, perhaps at another place, and no path to that form was searched.", "The search moved inhibitors by up to 2.6 Å across the face, and the energies include that. No barrier to those moves was calculated, so the layer may block more than this shows."]}}, {"sort": "scission of its Mo–O bond", "equation": "MoO₂Cl₂ → MoOCl₂* + O*"}, {"sort": "an attack at the O that anchors the inhibitor, with a ligand going to the face's Mo", "equation": "[CHO₂]* + MoO₂Cl₂ → Cl* + [CHO₂]MoO₂Cl*", "outcome": "Its products didn't keep their bonds as DFT relaxed them."}], "rates": {"celsius": [250, 400, 550], "gas_pressure_Pa": 10, "log10_collisions_with_a_site_per_second": [4.2, 4.2, 4.1], "the_whole_molecule": {"vibrations": "estimated", "entropy_of_adsorption_J_per_mol_K_at_400_C_and_1_bar": -163, "desorption": {"log10_prefactor_per_second_at_400_C": 16.4, "arrhenius_activation_energy_eV_at_400_C": {"r²SCAN+rVV10": 0.61, "rev-vdW-DF2": 0.49, "optB88-vdW": 0.65}, "log10_rate_constant_per_second": {"r²SCAN+rVV10": [10.5, 11.9, 12.7], "rev-vdW-DF2": [11.6, 12.7, "at once"], "optB88-vdW": [10.1, 11.6, 12.4], "spread": [1.5, 1.1, null]}}, "log10_share_of_sites_taken_if_it_did_not_react": {"r²SCAN+rVV10": [-6.3, -7.7, -8.6], "rev-vdW-DF2": [-7.4, -8.6, -9.3], "optB88-vdW": [-5.9, -7.4, -8.3], "spread": [1.5, 1.2, 1.0]}}, "reactions": [{"equation": "MoO₂Cl₂ → MoO₂Cl* + Cl*", "note": "By r²SCAN+rVV10 at 250 °C its product mostly falls back, so its rate rests on the assumed further step, and would be higher if that is quicker.", "vibrations": "from the clean face and estimated", "over_its_transition_state_from_the_bound_molecule": {"log10_prefactor_per_second_at_400_C": 11.5, "log10_rate_constant_per_second": {"r²SCAN+rVV10": [-3.7, -0.3, 1.8], "rev-vdW-DF2": [-3.7, -0.3, 1.8], "optB88-vdW": [-3.7, -0.3, 1.8], "spread": [0.0, 0.0, 0.0]}}, "log10_rate_per_site_per_second_if_it_were_the_only_reaction": {"r²SCAN+rVV10": [-15.4, -15.1, -14.9], "rev-vdW-DF2": [-16.2, -15.8, -15.5], "optB88-vdW": [-15.0, -14.9, -14.7], "spread": [1.2, 0.9, 0.8]}}, {"equation": "MoO₂Cl₂ → MoOCl₂* + O*"}]}}, "on_the_layer_with_one_molecule_missing": {"the_layer_alone": {"room_above_the_roomiest_site_Å": 2.8, "work_function_eV": 3.24, "dipole_e_Å": 1.35}, "binding": {"value": {"quantity": "adsorption energy of the whole precursor, which is negative where it binds", "eV": {"r²SCAN+rVV10": -2.23, "optB88-vdW": -1.92, "rev-vdW-DF2": -1.71}, "agreement": "The slab's 3 methods with dispersion agree on the sign, and span 0.52 eV, or 23% of r²SCAN+rVV10's value."}, "held_by": "bonding of its O to the face's Mo and bonding of its Mo to an inhibitor's O", "shortest_distances_Å": {"its Mo to an inhibitor's O": 2.27, "its O to the face's Mo": 1.9}, "height_of_its_Mo_above_the_undisturbed_layer's_highest_heavy_atom_Å": 0.9, "bader_charge_of_the_bound_molecule_e": -0.62}, "reactions": [{"sort": "scission of its Mo–Cl bond", "equation": "MoO₂Cl₂ → MoO₂Cl* + Cl*", "outcome": "DFT converged a saddle, which in the learned potential leads from the whole precursor to the products. On the way in between the inhibitors, the potential found no hump that lay above both its own top of the reaction and a level 1.1 eV under the gas.", "values": [{"quantity": "energy of the saddle, from the layer and the gas apart", "eV": {"r²SCAN+rVV10": -1.38, "optB88-vdW": -1.16, "rev-vdW-DF2": -0.98}, "agreement": "The slab's 3 methods with dispersion agree on the sign, and span 0.40 eV, or 29% of r²SCAN+rVV10's value."}, {"quantity": "barrier, from the bound precursor to the saddle", "eV": {"r²SCAN+rVV10": 0.86, "optB88-vdW": 0.77, "rev-vdW-DF2": 0.73}, "agreement": "The slab's 3 methods with dispersion span 0.13 eV, or 15% of r²SCAN+rVV10's value."}, {"quantity": "reaction energy with all the products on the surface, from the layer and the gas apart", "eV": {"r²SCAN+rVV10": -1.4, "optB88-vdW": -1.13, "rev-vdW-DF2": -1.0}, "agreement": "The slab's 3 methods with dispersion agree on the sign, and span 0.40 eV, or 29% of r²SCAN+rVV10's value."}], "states": [{"state": "the reaction's top", "energy_eV": -1.38, "lengths_Å": {"Mo129–Cl132": 2.63, "Cl132–Mo81": 2.44}, "height_of_its_Mo_above_the_undisturbed_layer's_highest_heavy_atom_Å": 1.2, "bonded_neighbours_Å": {"Mo81": "Cl132 2.44, 10 Mo at 2.65 to 3.14", "Mo129": "O130 1.70, O131 1.70, O93 2.44, O107 2.45, Cl133 2.32, Cl132 2.63", "Cl132": "Mo81 2.44, Mo129 2.63, Mo86 2.96"}, "bader_charges_e": {"Mo81": 0.22, "Mo129": 2.37, "Cl132": -0.63}, "moments_muB": {"cell": 0.63, "Mo81": 0.0, "Mo129": 0.47, "Cl132": 0.02}, "work_function_eV": 4.36, "dipole_e_Å": 0.4}, {"state": "the products on the surface", "energy_eV": -1.4, "lengths_Å": {"Mo129–Cl132": 3.09, "Cl132–Mo81": 2.57}, "height_of_its_Mo_above_the_undisturbed_layer's_highest_heavy_atom_Å": 0.7, "bonded_neighbours_Å": {"Mo81": "Cl132 2.57, 10 Mo at 2.64 to 3.17", "Mo129": "O131 1.69, O130 1.69, O107 2.35, O93 2.39, Cl133 2.33", "Cl132": "Mo86 2.44, Mo81 2.57"}, "bader_charges_e": {"Mo81": 0.14, "Mo129": 2.27, "Cl132": -0.61}, "moments_muB": {"cell": 0.22, "Mo81": -0.02, "Mo129": 0.23, "Cl132": 0.01}, "work_function_eV": 4.15, "dipole_e_Å": 0.58}], "positions_Å": {"the reaction's top": "Mo81 2.66 0.54 12.59; Mo86 0.02 0.01 12.57; O93 4.71 -1.77 14.85; O107 5.12 1.23 14.87; Mo129 3.89 -0.15 16.48; O130 2.96 -1.39 17.18; O131 3.46 1.34 17.19; Cl132 1.84 0.30 14.88; Cl133 5.88 -0.54 17.61"}}], "not_searched": ["No further reaction was searched, since in the learned potential the precursor reacts freely with the face itself."], "rates": {"celsius": [250, 400, 550], "gas_pressure_Pa": 10, "log10_collisions_with_a_site_per_second": [4.2, 4.2, 4.1], "the_whole_molecule": {"vibrations": "estimated", "entropy_of_adsorption_J_per_mol_K_at_400_C_and_1_bar": -196, "desorption": {"log10_prefactor_per_second_at_400_C": 18.2, "arrhenius_activation_energy_eV_at_400_C": {"r²SCAN+rVV10": 2.12, "rev-vdW-DF2": 1.59, "optB88-vdW": 1.81}, "log10_rate_constant_per_second": {"r²SCAN+rVV10": [-2.3, 2.3, 5.2], "rev-vdW-DF2": [2.8, 6.2, 8.4], "optB88-vdW": [0.7, 4.6, 7.1], "spread": [5.1, 3.9, 3.2]}}, "log10_share_of_sites_taken_if_it_did_not_react": {"r²SCAN+rVV10": [0.0, 0.0, -1.1], "rev-vdW-DF2": [0.0, -2.1, -4.3], "optB88-vdW": [0.0, -0.6, -2.9], "spread": [0.0, 2.1, 3.2]}}, "reactions": [{"equation": "MoO₂Cl₂ → MoO₂Cl* + Cl*", "note": "By r²SCAN+rVV10 at 250 °C its product mostly falls back, so its rate rests on the assumed further step, and would be higher if that is quicker, as when its parts move apart on the metal or one of them desorbs.", "vibrations": "from the clean face and estimated", "over_its_transition_state_from_the_bound_molecule": {"log10_prefactor_per_second_at_400_C": 13.2, "arrhenius_activation_energy_eV_at_400_C": {"r²SCAN+rVV10": 0.92, "rev-vdW-DF2": 0.79, "optB88-vdW": 0.83}, "log10_rate_constant_per_second": {"r²SCAN+rVV10": [4.4, 6.4, 7.6], "rev-vdW-DF2": [5.7, 7.3, 8.4], "optB88-vdW": [5.3, 7.0, 8.2], "spread": [1.3, 0.9, 0.8]}}, "log10_reverse_rate_constant_per_second": {"r²SCAN+rVV10": [12.4, 12.6, 12.7], "rev-vdW-DF2": [12.5, 12.6, 12.7], "optB88-vdW": [13.0, 13.0, 13.1], "spread": [0.6, 0.4, 0.4]}, "log10_rate_of_first_reaching_its_product_per_site_per_second": {"r²SCAN+rVV10": [4.0, 4.2, 4.1], "rev-vdW-DF2": [4.2, 4.1, 3.8], "optB88-vdW": [4.2, 4.2, 4.1], "spread": [0.2, 0.1, 0.3]}, "log10_rate_per_site_per_second": {"r²SCAN+rVV10": [-8.0, -6.2, -6.2], "rev-vdW-DF2": [-6.8, -7.4, -8.6], "optB88-vdW": [-7.7, -6.6, -7.8], "spread": [1.2, 1.2, 2.4]}}]}}, "run_times": ["annealing of the layer with the learned potential PET-MAD and D3(BJ), 2 runs (128 to 132 atoms): 281 to 394 s each on 16 vCPUs (AMD EPYC).", "search for the precursor's poses on the layer with the learned potential PET-MAD and D3(BJ), 2 runs (133 to 137 atoms): 405 to 526 s each on 16 vCPUs (AMD EPYC, Intel Xeon).", "search for the precursor's reaction in the layer with the learned potential PET-MAD and D3(BJ), 4 runs (133 to 137 atoms): 1,934 to 2,356 s each on 16 vCPUs (AMD EPYC, Intel Xeon).", "r²SCAN+rVV10 relaxation of a molecule in the DFT code, with the learned potential PET-MAD choosing the steps (5 atoms): 22 s on 8 vCPUs (AMD EPYC).", "r²SCAN+rVV10 single point of a molecule in the DFT code, with a search for lower electronic states (5 atoms): 33 s on 8 vCPUs (AMD EPYC).", "r²SCAN+rVV10 relaxation, with the learned potential PET-MAD choosing the steps, 13 runs (128 to 137 atoms): 66 to 1,194 s each on 16 vCPUs (AMD EPYC, Intel Xeon).", "anneals by molecular dynamics, and relaxations with a learned potential, and not DFT, 10 runs (133 to 137 atoms): 80 to 197 s each on one shared H100.", "r²SCAN+rVV10 single point, with a search for lower electronic states, 14 runs (128 to 137 atoms): 952 to 5,444 s each on 16 vCPUs (AMD EPYC, Intel Xeon).", "r²SCAN+rVV10 relaxation, with the learned potential PET-MAD choosing the steps, 5 runs (133 to 137 atoms): 437 to 953 s each on 32 vCPUs (AMD EPYC, Intel Xeon).", "r²SCAN+rVV10 single point, with a search for lower electronic states, 7 runs (133 to 137 atoms): 392 to 924 s each on 32 vCPUs (AMD EPYC, Intel Xeon).", "r²SCAN+rVV10 search for a saddle in the DFT code, with the learned potential PET-MAD choosing the steps, 6 runs (133 to 137 atoms): 523 to 5,526 s each on 16 vCPUs (AMD EPYC, Intel Xeon).", "r²SCAN+rVV10 held relaxation, with the learned potential PET-MAD choosing the steps (137 atoms): 443 s on 16 vCPUs (Intel Xeon).", "r²SCAN+rVV10 search for a saddle in the DFT code, with the learned potential PET-MAD choosing the steps, 2 runs (133 to 137 atoms): 668 to 3,628 s each on 32 vCPUs (AMD EPYC, Intel Xeon).", "rev-vdW-DF2 single point, with a search for lower electronic states, 6 runs (128 to 137 atoms): 826 to 2,286 s each on 16 vCPUs (AMD EPYC, Intel Xeon).", "optB88-vdW single point, with a search for lower electronic states, 6 runs (128 to 137 atoms): 543 to 1,383 s each on 16 vCPUs (AMD EPYC, Intel Xeon).", "rev-vdW-DF2 single point of a molecule in the DFT code, with a search for lower electronic states (5 atoms): 16 s on 8 vCPUs (AMD EPYC).", "optB88-vdW single point of a molecule in the DFT code, with a search for lower electronic states (5 atoms): 15 s on 8 vCPUs (AMD EPYC).", "rev-vdW-DF2 single point, with a search for lower electronic states, 8 runs (133 to 137 atoms): 324 to 1,400 s each on 32 vCPUs (AMD EPYC, Intel Xeon).", "optB88-vdW single point, with a search for lower electronic states, 8 runs (133 to 137 atoms): 330 to 1,186 s each on 32 vCPUs (AMD EPYC, Intel Xeon)."]}